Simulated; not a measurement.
{"formula": "Ba3AlO4F", "space_group": "Pnma", "property": "spin–orbit splittings at the band edges", "method": {"name": "r²SCAN with spin–orbit coupling", "program": "dft", "known_error": "In our tests on 11 semiconductors with no atom heavier than tellurium, r²SCAN's split-off energies were typically 5% under the measured ones (in Carrier and Wei, arXiv:cond-mat/0403409), while its gaps are usually too narrow, and its spin splittings have had only one test against measurement (Sakano et al., arXiv:1205.3005)."}, "notes": ["The bands, and so the gap, were made self-consistent with spin–orbit coupling, with no atom moved.", "The crystal has an inversion, which with time reversal keeps every level twofold, so no band's spins are split.", "Coordinates of k are in the reciprocal axes of the conventional cell.", "The remaining notes are on the crystal's structure and ground state.", "The gap in r²SCAN is typically 20 to 30% too narrow, by our tests."], "structure": {"cell": {"a": 10.441, "b": 8.136, "c": 7.259}, "sites": [["Ba", "4c", 0.035, 0.25, 0.0993], ["Ba", "8d", 0.1673, 0.0249, 0.6001], ["Al", "4c", 0.3976, 0.25, 0.8104], ["O", "4c", 0.2324, 0.25, 0.8704], ["O", "4c", 0.4898, 0.25, 0.0153], ["O", "8d", 0.0717, 0.5655, 0.1936], ["F", "4c", 0.2716, 0.25, 0.3372]], "relaxed_in": "r²SCAN", "starting_structure": "a guess, made by putting other elements into another crystal's structure, and relaxing or resizing it with learned potentials"}, "values": {"r²SCAN_gap_without_the_coupling_eV": 4.78, "r²SCAN_gap_with_the_coupling_eV": 4.78, "valence_top_at": "near k = (0.25, 0, 0.42)", "conduction_bottom_at": "Γ", "valence_spin_splitting_meV": 0, "valence_spin_splitting_coefficient_α_eV_Å": 0, "conduction_spin_splitting_meV": 0, "conduction_spin_splitting_coefficient_α_eV_Å": 0}, "ground_state": {"method": "r²SCAN", "program": "dft", "energy_above_hull_meV_per_atom": 0, "magnetic_order": "none"}, "notes_on_the_results": {"notes": ["Without the coupling, neither edge is a threefold level that lies clear of the other bands, so no split-off energy is given."]}, "run_times": {"this_property": ["r²SCAN+SOC single point with band energies (36 atoms, 24 k-points, with a search for the band edges over many further k-points): 67 s on 16 vCPUs (AMD EPYC)."]}}